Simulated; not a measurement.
{"material": "amorphous Ge₃₇Te₅₆Se₇", "family": "selector and phase-change alloys", "design": {"base": "Te", "second": "Ge", "second_percent": 37, "third": "Se", "third_percent": 7, "fourth": null, "fourth_percent": 0}, "nominal_atomic_percent": {"Ge": 37.0, "Se": 7.0, "Te": 56.0}, "method": "One cell of this glass, which learned potentials quenched from the melt and DFT then relaxed. One cell's values scatter about the glass's. The melts were cooled under a load, which was chosen to bring six trial glasses near their measured densities. So fast a quench leaves more disorder than a real glass has, and the composition may really crystallise or unmix. VASP then calculated the cells in r²SCAN+rVV10 at one k-point, without spin. A cell counts as relaxed if no force is over 0.15 eV/Å. A learned potential proposes how the ions follow a strain or a field, and directions in which it slides are pinned. That can leave one cell's modulus a fifth too high. The moduli are Voigt's averages, an upper bound. Neighbours are counted within 0.4 Å of the sum of their covalent radii but not across four-membered rings, and their means are over the atoms. The mean bond length averages each kind of bond's median. The formation energy is from the elements' crystals and molecules, whose runs had their own cutoff and k-meshes, with no correction. The electrons' responses are plain r²SCAN's. The spectrum is of independent electrons on a finer mesh, with the empty bands raised by HSE06's shift. Tauc's line is fitted where α is 100,000 to 400,000 per cm. The index is at 1550 nm, from that spectrum alone. The index leaves out the defects' absorption, below the Tauc gap or under 0.25 eV in r²SCAN. A nearly gapless cell's index can be a fifth from the others'.", "check_against_measurements": {"summary": "Against measurements on chalcogenide films and glasses, this method's mean error, and its root-mean-square error in a change, were: density 3% low and 4% (32 cases, and 1 with no value); Young's modulus 14% low and 20% (32 cases); index 7% high and 11% (18 cases); dielectric constant κ 4% high and 24% (8 cases, and 2 with no value); Tauc gap 22% low and 29% (27 cases). Over amorphous materials of all sorts, they were 1% high and 2% for 50 bond lengths, and 1% high and 13% for 53 coordination numbers. Between like materials the Tauc gap did no better than predicting no change. There were too few cases to judge dielectric constant κ. No formation energy or thermal conductivity was compared.", "properties": {"density": {"bar": "met", "least_change_taken_as_resolved": "10%"}, "Young's modulus": {"bar": "missed, with an error in a change of 20%, against a bar of 13% and 44% for predicting no change", "least_change_taken_as_resolved": "22%"}, "refractive index": {"bar": "missed, with an error in a change of 11%, against a bar of 3.5% and 22% for predicting no change", "least_change_taken_as_resolved": "13%"}, "mean bond length": {"bar": "missed, with an error in a change of 2.7% among films, against a bar of 2% and 22% for predicting no change", "least_change_taken_as_resolved": "4%"}, "mean coordination number": {"bar": "missed, with an error in a change of 13% (15% among films), against a bar of 10% and 69% for predicting no change", "least_change_taken_as_resolved": "17%"}}, "failed": {"Tauc gap, between like materials": "an error in a change of 29%, against a bar of 9% and 24% for predicting no change"}}, "atoms_in_the_cell": {"Ge": 37, "Se": 7, "Te": 56}, "density_g_per_cm3": 5.28, "youngs_modulus_gpa": 23.985, "mean_coordination": 2.76, "mean_bond_length_angstrom": 2.625, "formation_energy_ev_per_atom": 0.022, "static_dielectric_constant": 27.622, "refractive_index": 4.411, "tauc_gap_ev": 0.473, "bulk_modulus_gpa": 18.007, "shear_modulus_gpa": 9.384, "electronic_dielectric_constant": 14.591, "hse06_gap_between_levels_at_gamma_ev": 0.854, "failures": [], "structure_from_the_learned_potential": {"cubic_cell_side_angstrom": 14.829, "positions_angstrom": {"Ge": [[10.478, 6.026, 14.547], [7.905, 6.414, 2.674], [1.837, 3.288, 2.974], [12.791, 13.567, 1.654], [13.889, 4.881, 12.059], [14.434, 9.423, 11.237], [14.571, 2.035, 3.535], [2.436, 7.028, 8.141], [9.092, 12.489, 11.904], [10.864, 11.243, 6.475], [5.927, 6.127, 13.596], [9.411, 13.253, 6.098], [4.362, 10.74, 4.419], [13.629, 1.688, 9.807], [14.556, 4.454, 5.848], [4.319, 14.586, 1.928], [3.66, 10.867, 11.326], [4.663, 8.087, 1.674], [12.288, 10.783, 14.358], [1.66, 9.908, 6.62], [2.11, 14.553, 9.966], [5.865, 4.671, 7.437], [10.653, 2.844, 11.622], [6.235, 12.934, 8.891], [2.264, 7.385, 4.285], [11.238, 14.278, 13.447], [12.089, 11.595, 2.984], [7.873, 5.298, 4.906], [12.768, 3.355, 0.139], [11.469, 10.62, 8.863], [2.579, 7.749, 12.651], [6.974, 13.075, 5.418], [10.989, 4.683, 8.629], [7.637, 1.35, 7.145], [2.417, 5.325, 0.236], [4.366, 14.801, 12.835], [9.106, 1.835, 5.154]], "Se": [[12.4, 9.307, 12.471], [9.73, 11.391, 3.114], [13.628, 12.791, 14.333], [14.188, 2.103, 5.902], [7.41, 3.14, 8.678], [11.599, 5.19, 11.135], [1.282, 7.334, 0.045]], "Te": [[11.349, 7.572, 6.942], [4.327, 5.54, 9.448], [10.087, 9.347, 4.869], [9.957, 3.5, 14.418], [6.019, 12.731, 2.925], [3.951, 8.331, 6.161], [12.296, 3.24, 2.814], [13.049, 1.637, 12.408], [5.709, 0.961, 10.813], [3.192, 12.293, 9.162], [0.515, 3.622, 9.41], [11.351, 2.007, 8.695], [3.788, 5.644, 2.488], [2.751, 9.603, 2.448], [8.86, 14.246, 8.482], [4.377, 8.471, 10.18], [5.984, 3.478, 4.884], [10.134, 4.178, 5.527], [4.836, 12.263, 13.55], [9.751, 11.562, 14.359], [7.113, 11.1, 11.025], [10.355, 6.957, 2.147], [8.701, 0.182, 12.4], [13.569, 5.484, 8.073], [14.767, 8.5, 4.963], [0.44, 6.974, 10.923], [13.105, 11.981, 5.388], [1.175, 3.067, 0.381], [6.714, 8.675, 3.133], [5.438, 0.053, 6.565], [10.207, 8.406, 9.292], [7.648, 5.971, 11.662], [2.756, 12.938, 0.65], [14.089, 10.347, 8.791], [13.154, 9.595, 1.702], [7.339, 6.797, 6.918], [6.562, 11.004, 6.904], [0.149, 14.388, 2.757], [5.275, 8.621, 14.027], [14.604, 14.319, 8.88], [2.313, 12.174, 5.287], [3.229, 1.136, 3.831], [1.43, 10.53, 12.761], [1.785, 0.053, 12.514], [11.326, 12.616, 10.529], [13.548, 5.636, 3.759], [2.249, 4.944, 6.04], [3.508, 1.82, 9.252], [11.047, 0.132, 5.037], [6.781, 4.793, 0.902], [10.95, 0.46, 1.126], [5.34, 1.262, 0.062], [9.113, 7.748, 13.127], [3.758, 4.867, 12.86], [7.614, 1.895, 3.042], [13.084, 6.083, 14.522]]}}, "structure_relaxed_by_dft": {"cubic_cell_side_angstrom": 14.837, "positions_angstrom": {"Ge": [[10.382, 6.203, 14.48], [7.835, 6.426, 2.748], [1.8, 3.199, 2.86], [12.678, 13.713, 1.56], [13.982, 5.039, 12.252], [14.517, 9.488, 11.254], [14.518, 1.989, 3.501], [2.333, 6.535, 7.672], [9.181, 12.437, 11.879], [10.931, 11.27, 6.44], [5.852, 6.231, 13.621], [9.422, 13.242, 6.035], [4.408, 10.741, 4.58], [13.608, 1.652, 9.848], [14.562, 4.268, 5.902], [4.391, 14.521, 1.889], [3.589, 11.022, 11.448], [4.634, 8.032, 1.759], [12.284, 10.832, 14.317], [1.838, 9.675, 6.929], [2.146, 14.57, 9.963], [5.978, 4.698, 7.562], [10.6, 2.935, 11.72], [6.304, 12.934, 8.855], [2.239, 7.679, 4.062], [11.292, 14.356, 13.245], [11.986, 11.761, 2.942], [7.862, 5.295, 5.006], [12.699, 3.545, 0.098], [11.541, 10.659, 8.818], [2.553, 7.872, 12.763], [6.999, 13.023, 5.419], [11.061, 4.732, 8.75], [7.572, 1.382, 7.073], [2.33, 5.367, 0.233], [4.476, 0.02, 12.811], [8.998, 1.804, 5.029]], "Se": [[12.464, 9.308, 12.468], [9.661, 11.412, 3.159], [13.551, 12.89, 14.257], [14.101, 1.932, 5.864], [7.459, 3.102, 8.734], [11.666, 5.218, 11.24], [1.198, 7.387, 0.109]], "Te": [[11.496, 7.577, 6.877], [4.274, 5.587, 9.334], [10.148, 9.325, 4.895], [9.881, 3.635, 14.408], [6.005, 12.627, 2.981], [4.002, 8.048, 6.026], [12.268, 3.223, 2.775], [12.995, 1.633, 12.448], [5.779, 1.059, 10.79], [3.202, 12.275, 9.184], [0.563, 3.55, 9.496], [11.397, 2.054, 8.631], [3.531, 5.573, 2.666], [2.764, 9.747, 2.465], [8.894, 14.289, 8.414], [4.457, 8.799, 10.5], [5.927, 3.51, 5.093], [10.114, 4.099, 5.534], [5.217, 12.301, 13.336], [9.741, 11.43, 14.321], [7.195, 11.013, 10.994], [10.293, 6.94, 2.145], [8.589, 0.096, 12.322], [13.694, 5.425, 8.136], [0.017, 8.214, 5.263], [0.521, 7.055, 10.887], [13.136, 12.091, 5.293], [1.082, 3.095, 0.288], [6.713, 8.734, 3.179], [5.409, 14.783, 6.576], [10.426, 8.348, 9.289], [7.573, 5.97, 11.685], [3.051, 12.72, 0.549], [14.16, 10.327, 8.767], [13.108, 9.731, 1.698], [7.491, 6.783, 7.103], [6.595, 10.935, 6.94], [0.132, 14.437, 2.532], [5.17, 8.72, 14.109], [14.607, 14.258, 8.989], [2.303, 12.021, 5.612], [3.192, 1.034, 3.737], [1.4, 10.622, 12.936], [1.886, 14.745, 12.536], [11.477, 12.617, 10.576], [13.557, 5.547, 3.847], [2.318, 4.397, 5.962], [3.457, 1.883, 9.302], [10.986, 0.147, 4.907], [6.567, 4.889, 0.993], [10.799, 0.529, 0.884], [5.41, 1.262, 0.083], [9.018, 7.895, 12.967], [3.652, 5.053, 12.788], [7.545, 2.002, 2.927], [13.006, 6.298, 14.569]]}}, "run_times": ["melt and quench on a learned NEP in LAMMPS, and an anneal on PET-MAD-S 1.6, 6 runs (100 atoms): 775 to 1,205 s each on 4 vCPUs (AMD EPYC).", "r²SCAN+rVV10 relaxation in VASP, 6 runs (100 atoms): 606 to 1,478 s each on 16 vCPUs (AMD EPYC, Intel Xeon).", "r²SCAN response to a field in VASP, 4 runs (100 atoms): 1,554 to 3,648 s each on 16 vCPUs (AMD EPYC).", "r²SCAN+rVV10 force constants in VASP, 4 runs (100 atoms): 397 to 776 s each on 16 vCPUs (AMD EPYC, Intel Xeon).", "r²SCAN+rVV10 elastic constants in VASP, 6 runs (100 atoms): 849 to 1,468 s each on 16 vCPUs (AMD EPYC, Intel Xeon).", "HSE06 levels in VASP, 4 runs (100 atoms): 154 to 304 s each on 16 vCPUs (AMD EPYC).", "r²SCAN optical spectrum in VASP, 4 runs (100 atoms): 448 to 822 s each on 16 vCPUs (AMD EPYC)."]}